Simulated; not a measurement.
{"formula": "Y5CoBi2", "space_group": "Pnma", "property": "magnetic moments under pressure", "method": {"name": "r²SCAN+rVV10, from cells of slightly less and more volume with the shape and atoms relaxed, at 0 K", "program": "dft", "known_error": "In our tests of r²SCAN on three strongly magnetic metals, the net moment's fall with pressure was within 12% of the measured one in two of them, but three times too small in YFe₂, and in 29 crystals whose d ln m/d ln V was 1 or more, another meta-GGA found no magnetic order in half, and typically differed by a factor of two in the rest."}, "notes": ["The values leave out spin–orbit coupling.", "The remaining notes are on the crystal's structure and ground state.", "r²SCAN+rVV10 can give a metal moments that are too large, or that the real one lacks, and can choose the wrong order."], "caution": "The crystal's structure or ground state is in some doubt; see the notes after the results.", "values": {"log_moment_slope_with_log_volume": 0.8, "hydrostatic_bulk_modulus_GPa": 60.2}, "structure": {"cell": {"a": 12.218, "b": 9.028, "c": 7.922}, "sites": [["Y", "4c", 0.0024, 0.25, 0.0559], ["Y", "4c", 0.1905, 0.25, 0.6157], ["Y", "4c", 0.296, 0.25, 0.1547], ["Y", "8d", 0.0649, 0.5402, 0.3231], ["Co", "4c", 0.0094, 0.25, 0.4287], ["Bi", "8d", 0.1722, 0.0093, 0.9272]], "relaxed_in": "r²SCAN+rVV10", "starting_structure": "a calculated one from the Materials Cloud three-dimensional crystals database, as copied in the data set Massive Atomic Diversity"}, "ground_state": {"method": "r²SCAN+rVV10", "program": "dft", "energy_above_hull_meV_per_atom": 0, "magnetic_order": "ferrimagnetic", "kind_of_order_is_decided_in_this_method": false}, "notes_on_the_results": {"notes": ["With 2% less and more volume (steps of 0.02 in ln V), and the shape and atoms relaxed, in the same magnetic order, the pressure changes by +1.25 and −1.15 GPa, which is a bulk modulus of 60.2 GPa. Each 1% of volume changes a by 0.36%, b by 0.23% and c by 0.41%.", "The integral of the spin density's size, which is 0.44 μB per atom, changes by −1.71% when squeezed and by +1.49% when stretched, so d ln m/d ln V is 0.80. The net moment changes by +0.012 and −0.011 μB per formula unit.", "The remaining notes are on the crystal's structure and ground state.", "The magnetic order is undecided, since the lowest states are too close to rank with confidence."]}, "run_times": {"this_property": ["r²SCAN+rVV10 relaxation in a fixed cell, 6 runs (32 atoms, 96 k-points, spin-polarised): from 1.8 min (3 steps) to 7.1 min (4 steps) on 16 vCPUs, summing to 22 min."]}}